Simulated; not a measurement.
{"formula": "LaAuGa", "space_group": "C2/m", "property": "electric field gradients and quadrupole couplings", "method": {"name": "r²SCAN", "program": "dft", "known_error": "These runs use's own PAW data, which differ from the ground state's."}, "notes": ["The gradients are for atoms at rest. Vzz is the tensor's principal value of largest size. A coupling is the size of eQVzz/h, for the isotope's tabulated quadrupole moment Q (Stone, IAEA, INDC(NDS)-0833, 2021).", "Spin–orbit coupling is left out, which can move the gradients at and beside Au. In our tests it moved some heavy elements' by next to nothing, and Bi's in Bi₂Se₃ by over half."], "caution": "Some of these results are doubtful; see the notes after them.", "values": {"sites": {"La": {"Vzz_1e21_V_per_m2": 3.19, "asymmetry": 0.86, "isotope": "139La", "quadrupole_coupling_size_MHz": 15.9, "highest_NQR_line_MHz": 3.14}, "Au": {"Vzz_1e21_V_per_m2": 31.5, "asymmetry": 0.44, "Vzz_axis": "at 85° to its shortest bond (to Ga)", "isotope": "197Au", "quadrupole_coupling_size_MHz": 416, "highest_NQR_line_MHz": 215}, "Ga": {"Vzz_1e21_V_per_m2": 5.95, "asymmetry": 0.24, "isotope": "69Ga", "quadrupole_coupling_size_MHz": 24.6, "highest_NQR_line_MHz": 12.4}}}, "structure": {"cell": {"a": 10.813, "b": 4.622, "c": 7.893, "beta": 134.29}, "sites": [["La", "4i", 0.2358, 0, 0.2088], ["Au", "4i", 0.4683, 0, 0.7866], ["Ga", "4i", 0.0442, 0, 0.3882]], "relaxed_in": "r²SCAN", "starting_structure": "a guess, made by putting other elements into another crystal's structure, and relaxing or resizing it with learned potentials"}, "ground_state": {"method": "r²SCAN", "program": "dft", "energy_above_hull_meV_per_atom": 44, "magnetic_order": "none"}, "notes_on_the_results": {"notes": ["By Löwdin's projections in the DFT code, Au's d orbitals hold 9.55 electrons, and dxy + dx²−y² − (dxz + dyz)/2 − dz² is −0.02, with z along the axis of Vzz. These counts move charge from anions to cations, so they compare only between sites with like neighbours, and to about 0.03 electron. A positive imbalance makes Vzz more positive, but uneven p orbitals, which aren't counted, often outweigh it.", "The gradient at Au is less sure than the known error says. Those of linear gold(I) were 11 to 38% too small, and those of square-planar gold(III) up to 1.9 mm/s off, most of all where the measured one is near zero.", "At La and Ga, a coarser mesh of k-points may change the gradient by up to a quarter, or by 0.04 × 10²¹ V/m² where it is small.", "Where the asymmetry is near 1, Vzz's sign and axis say little.", "The remaining notes are on the crystal's structure and ground state.", "The crystal lies 44 meV per atom above another structure of this formula, one from Alexandria in space group Imm2."]}, "run_times": {"this_property": ["r²SCAN single point with electric field gradients (6 atoms, 2,916 k-points): 36 s on 16 vCPUs (Intel Xeon).", "r²SCAN single point with electric field gradients on a coarser k-mesh as a check (6 atoms, 1,296 k-points): 49 s on 4 vCPUs (Intel Xeon).", "r²SCAN single point (6 atoms, 672 k-points): 67 s on 4 vCPUs (Intel Xeon).", "Together these used 17 vCPU-minutes."]}}